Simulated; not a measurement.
{"formula": "FeRhSbO6", "space_group": "P-31c", "property": "Bader charges", "method": {"name": "r²SCAN+U (U = 2.5 eV on Fe), with Bader's analysis of the density", "program": "our DFT code", "known_error": "In our tests on over 100 crystals, our DFT code's and VASP's mean charges of an element differed by 0.01 e in the median, and by about 0.3 e at most, in perchlorates, where our DFT code's match a calculation with all the electrons."}, "notes": ["A Bader charge is not an oxidation state: in a salt it's usually smaller, and in an alloy it also counts how the atoms share the space.", "Our own script averages the atoms' charges, and gives any maximum of the density on a bond between two like atoms of a non-metal or metalloid to those atoms.", "Electrons between the atoms, as in an electride, count as an atom's unless the density has a maximum there.", "The values leave out spin–orbit coupling.", "The remaining notes are on the crystal's structure and ground state.", "The magnetic orders were compared without spin–orbit coupling, which is strong on Rh, and can change which is lowest.", "r²SCAN+U can choose the wrong magnetic order, or give one to a crystal that really has none."], "caution": "The crystal's structure or ground state is in some doubt; see the notes after the results.", "values": {"mean_charges_e": {"Fe": 1.99, "Rh": 1.63, "Sb": 3.03, "O": -1.11}, "mean_basin_volumes_Å3": {"Fe": 8.0, "Rh": 10.7, "Sb": 9.0, "O": 11.7}}, "structure": {"cell": {"a": 5.103, "c": 8.679}, "sites": [["Fe", "2b", 0, 0, 0], ["Rh", "2c", "1/3", "2/3", 0.25], ["Sb", "2d", "2/3", "1/3", 0.25], ["O", "12i", 0.0007, 0.3399, 0.1282]], "relaxed_in": "r²SCAN+U (U = 2.5 eV on Fe)", "starting_structure": "a calculated one from the Alexandria database"}, "ground_state": {"method": "r²SCAN+U", "program": "our DFT code", "energy_above_hull_meV_per_atom": 120, "magnetic_order": "ferrimagnetic", "kind_of_order_is_decided_in_this_method": false}, "notes_on_the_results": {"notes": ["The remaining notes are on the crystal's structure and ground state.", "The magnetic order is undecided, since the lowest states are too close to rank with confidence.", "The Rh ions lie on a symmetry axis and, by a rough count from the net moment, may have their d level partly filled, and no run started from a Jahn–Teller distortion that alternates from ion to ion. So r²SCAN+U could have missed a gap that needs such a distortion, or an order of the orbitals or charges.", "The crystal comes out as a metal with its U, which suits insulators: a U favours moments, and an order of charges or orbitals that would open a gap can be missed."]}, "run_times": {"this_property": ["Our DFT code, r²SCAN+U single point with Bader charges (18 atoms, 600 k-points, spin-polarised): 59 s on 16 vCPUs (AMD EPYC)."]}}